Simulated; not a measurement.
{"formula": "Ba2Ca(VO)2(PO4)4", "space_group": "Pc", "property": "spin–orbit splittings at the band edges", "method": {"name": "r²SCAN with spin–orbit coupling", "program": "dft", "known_error": "In our tests on 11 semiconductors with no atom heavier than tellurium, r²SCAN's split-off energies were typically 5% under the measured ones (in Carrier and Wei, arXiv:cond-mat/0403409), while its gaps are usually too narrow, and its spin splittings have had only one test against measurement (Sakano et al., arXiv:1205.3005)."}, "notes": ["The bands, and so the gap, were made self-consistent with spin–orbit coupling, with no atom moved.", "Coordinates of k are in the reciprocal axes of the conventional cell.", "The remaining notes are on the crystal's structure and ground state.", "In our tests on thirteen oxides of pentavalent V, the gap in r²SCAN was from 13% narrower than the measured one to 30% wider, and more often wider."], "structure": {"cell": {"a": 7.269, "b": 7.04, "c": 14.426, "beta": 103.04}, "sites": [["Ba", "2a", 0, 0.0145, 0], ["Ba", "2a", 0.2445, 0.4687, 0.1469], ["Ca", "2a", 0.4561, 0.2752, 0.922], ["V", "2a", 0.4679, 0.2271, 0.4059], ["V", "2a", 0.7904, 0.2692, 0.7437], ["P", "2a", 0.0886, 0.4711, 0.3793], ["P", "2a", 0.1794, 0.0453, 0.769], ["P", "2a", 0.4982, 0.0338, 0.5797], ["P", "2a", 0.7574, 0.467, 0.5759], ["O", "2a", 0.1507, 0.3624, 0.947], ["O", "2a", 0.1622, 0.0976, 0.191], ["O", "2a", 0.2811, 0.0347, 0.3707], ["O", "2a", 0.2874, 0.2262, 0.761], ["O", "2a", 0.2844, 0.4061, 0.3544], ["O", "2a", 0.347, 0.1863, 0.5537], ["O", "2a", 0.4243, 0.1675, 0.0728], ["O", "2a", 0.575, 0.2139, 0.3234], ["O", "2a", 0.5998, 0.4296, 0.4833], ["O", "2a", 0.6065, 0.0472, 0.4931], ["O", "2a", 0.6425, 0.074, 0.6725], ["O", "2a", 0.6496, 0.4535, 0.6602], ["O", "2a", 0.6969, 0.275, 0.8345], ["O", "2a", 0.8383, 0.3411, 0.0647], ["O", "2a", 0.9012, 0.3062, 0.6026], ["O", "2a", 0.9756, 0.4618, 0.7799], ["O", "2a", 0.9784, 0.0934, 0.7861], ["O", "2a", 0.9935, 0.3122, 0.417]], "relaxed_in": "r²SCAN", "starting_structure": "a calculated one from the Materials Project"}, "values": {"r²SCAN_gap_without_the_coupling_eV": 2.02, "r²SCAN_gap_with_the_coupling_eV": 2.02, "valence_top_at": "zone-boundary point k = (0.5, 0.5, 0)", "conduction_bottom_at": "zone-boundary point k = (0.5, 0, 0)", "valence_spin_splitting_meV": 0, "valence_spin_splitting_coefficient_α_eV_Å": "under 0.05", "conduction_spin_splitting_meV": 0, "conduction_spin_splitting_coefficient_α_eV_Å": "under 0.05"}, "ground_state": {"method": "r²SCAN", "program": "dft", "energy_above_hull_meV_per_atom": 16, "magnetic_order": "none"}, "notes_on_the_results": {"notes": ["Without the coupling, neither edge is a threefold level that lies clear of the other bands, so no split-off energy is given.", "Spins at the valence edge: the band's two branches lie within 1 meV of each other. Near the zone-boundary point k = (0.5, 0.5, 0) they have no splitting that is linear in k, or one with a coefficient under 0.05 eV Å. The fit gives about 0.009, which is too small to be resolved here.", "Spins at the conduction edge: the band's two branches lie within 1 meV of each other. Near the zone-boundary point k = (0.5, 0, 0) they have no splitting that is linear in k, or one with a coefficient under 0.05 eV Å."]}, "run_times": {"this_property": ["r²SCAN+SOC single point with band energies (54 atoms, 18 k-points, with a search for the band edges over many further k-points): 6.8 min on 16 vCPUs (AMD EPYC)."]}}